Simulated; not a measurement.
{"film": "Ru", "face": "Ru(10-15)", "precursor": "Ru(Me-amd)2(CO)2", "co_reactants": ["HCOOH"], "abbreviations": {"HMe-amd": "N,N'-dimethylacetamidine, C4H10N2", "Me-amd": "N,N'-dimethylacetamidinate, C4H9N2"}, "about": "A calculated cycle of thermal atomic layer deposition (ALD), in growth on one face of the film itself, so it says nothing of nucleation on another material. Its values are calculated, and use a measurement only where they say so. The precursor and the process may never have been tried, and volatility wasn't calculated. * marks an adsorbed species, (g) a gas and (s) a solid. Formulas show which atoms are joined, and no multiple bonds.", "caveat": "In rev-vdW-DF2's tests of this slab with Cl, CO and an adatom, a finer k-mesh than the energies' moved an energy of adsorption by up to 0.01 eV (0.6%), a wider cell (where the site was the same) by 0.01 eV (0.6%), and more held layers by 0.13 eV (7.0%), where the percentages are of those energies' mean size.", "series": ["Thermal ALD on Ru(10-15) with HCOOH, in which the metal's precursor changes", "Thermal ALD on Ru(10-15) from Ru(Me-amd)2(CO)2, in which the co-reactant changes", "Thermal ALD from Ru(Me-amd)2(CO)2 and HCOOH, in which the film or its face changes"], "conditions": "Ru(Me-amd)2(CO)2 at 10 Pa for 2 s, then HCOOH at 100 Pa for 10 s, each followed by 5 s in vacuum.", "method": {"slab": "The slab was cut from the crystal at rev-vdW-DF2's lattice (a = 2.711, c = 4.276 Å), and is 7.2 Å thick, with its lowest 50% of atoms held. It has narrow (0001) terraces, between steps of both close-packed sorts.", "dft": "Plane-wave PAW DFT in our DFT code. Each adsorbed fragment and each step was calculated alone on a slab about 11 to 14 Å wide. Learned potentials proposed poses and paths, and rev-vdW-DF2 gave the structures and the adsorbates' harmonic vibrations. r²SCAN+rVV10, optB88-vdW and RPBE are single points on those. optB88-vdW is close kin to rev-vdW-DF2, so their agreement shows little. RPBE has no dispersion, and can leave a molecule unbound on those structures, which acts as a false barrier to its landing, so its kinetics means little for bulky precursors.", "network": "The steps were listed by rule: the loss of each ligand, the scissions of small fragments, chosen transfers of H and of ligands, and the ways to volatile products. A step outside that list may be faster. A metal complex or silane that any of our cycles doses is taken only in the pose in which it lands, even where a step makes it on the face. Some have a form that is lower by 0.2 to about 2 eV, so such a step can be far too slow. A larger ligand breaks down only by the one or two routes that a rough search with the learned potential PET-MAD found easiest, and takes H in one order. That choice matters: for one Ru precursor, adding other cycles' carbon fragments cut the growth 7 to 600 times, and the precursor's own deposition thousands of times.", "rates": "Harmonic transition-state theory, on the adsorbates' own modes less a saddle's lowest, with those under 50 cm⁻¹ raised to that, and ideal gases with their full entropy. There's no tunnelling, and equivalent paths count once. Diffusion and a molecule's landing in its adsorbed state are assumed to have no barrier. An atom joins or leaves a solid, with no barrier, as a bare adatom. On a flat face a lone one usually lies well above the solid, so the last ligand may leave more easily at a real step or island. A metal atom can also do so with one of the face's O, as at a kink, and in a further run with one halogen. Either can give etching, which may or may not be real. Where DFT's layers of a compound film's own elements, or of Al or Zn, gather into islands, atoms also pass straight between those and the solids, which can speed etching as well as growth, though a step's values are a lone adatom's. Other atoms first have to leave theirs.", "simulation": "Our own mean-field rate equations, with 15 sites a nm² and nothing fitted to measurements, ran from the clean face for up to 100 cycles. Residues can go on building up for thousands, so even a growth that isn't marked as still changing may later fall, or stop. By-products never return, one with a metal, Si or B but no C or H leaves no faster than its vapour pressure in that functional allows (where it isn't also a reactant, and the calculated solids and 100 Pa of O2 can make it up; RPBE's is often many powers of ten above the others', and can give false etching), and the face keeps its structure. In a cycle, residues stay on top and block the face, and a solid that their chemical potentials favour is only noted. The precursor was also run by itself, on the steps that all its cycles on this face share, and once more with its metal's carbides, nitrides, oxides and phosphides free to grow and one atomic layer of the film within reach. Any carbon of its own can also become graphite, with no barrier, in a third such run, and in no other. In those three its own O, and its N except on a nitride, are crowded as its other fragments are. No other solid has a surface of its own, so the model can miss the growth of an oxide that ends a real window. The cycles ended sooner only where they repeated exactly, or were very slow to integrate. Any others are marked as still changing if their deposit varied by over 5% plus 0.005 atoms a nm² in the last 30, unless they swing. A swing's mean can depend on the time steps. Bare foreign adatoms that are under 1e-20 a site name no solid, unless the face also holds islands of them, or bare carbon chains.", "crowding": "A fragment's binding weakens as in DFT's layers of it, or of one with the same two or more atoms other than H, and steeply beyond the densest, which a small cell can make too sharp for a large ligand. Any other, and NH3, is raised by the layer's spreading pressure times its van der Waals footprint, and if it's volatile by at most its binding. Any attraction in DFT's layers is left out, unless single atoms gather into islands. A gas with a calculated vapour pressure counts as volatile above 1e-4 Pa, a sharp switch that can itself start or stop the growth. Only this cycle's own layers lend their curves, so another cycle on this face may crowd the same fragment differently. A molecule that may lie on top of the layer takes almost no room, so one that evaporates slowly can pile up past a layer. A metal complex's saddle is raised as its reactants are, and any other by the mean of its two sides. There are no hydrogen bonds between unlike species, so NH3 and H2O are hindered too much. In 5678 of our rev-vdW-DF2 calculations of a fragment or a saddle in a layer of another, made after this rule was chosen, the mean rise was 0.52 eV, and 0.80 eV by this rule, whose mean error was 0.50 eV (77% of the rises' mean size). 40% of those layers were of O, CO, Cl or F, and 75% on pure metals. A full layer can jam, since a step's products need their whole size in it, which can give a false lack of growth. Growth can be very sensitive to those sizes: making one residue 7% smaller cut one cycle's a hundredfold, and giving fragments that differ only in H their own sizes, in place of one, moved some onsets by over 200 K, in several functionals alike. The model also assumes that H crowds only H, that bare metal atoms crowd only each other, that a co-reactant's own O, N, halogen, Si, B, Al or Zn species crowd only each other (but for O beside a halide or oxide precursor), and that all the rest crowd each other. In DFT's layers those groups do crowd each other. The assumption stands in for a real layer's defects and for reactions on top of it, so the groups' amounts can add up to more than a real face holds. One further run has a single group. Where a layer was calculated in two cells, and its lone fragment binds more strongly in the wider one than in the narrower, that gain is left out, as is any smaller repulsion."}, "checks_against_measurements": ["This model missed our pass mark against published processes (70% of each outcome right, and temperatures within 50 K, better than guessing their median and 75% in order). So did an earlier version, whose cases guided its changes. It ran at its own doses, on flat faces, and is fitted to no case, but wasn't built blind to any. Growth counted, self-limited or not, at any temperature that the paper tried, unless one foreign solid stayed favoured. The figures are rev-vdW-DF2's. Its new cases are too few for a pass. Of 6 processes that grew the metal, it grew it in 3, but all of those are just old cases with one more dose. In 6 that grew an oxide or a nitride, it grew no metal, but nothing else either. For 7 precursors, its temperatures of decomposition were a mean 219 K from the published ones (42% of the absolute temperature; +162 K with its sign), or 120 K (23%; +40 K) if their carbon can become graphite, against 85 K for guessing their median. Many of the published ones are only upper bounds, and one is disputed. On the old cases, which are no test of the changes, it grew the metal in 19 of the 24 that did (RPBE in 4, and rev-vdW-DF2 in 2 if every adsorbate crowds every other), and wrongly in 3 of the 11 that didn't. It was off by 78 K (16%; +58 K) in 18 lowest reported temperatures of growth, against 47 K for guessing, and by 267 K (50%; +255 K) in 8 of decomposition, or 126 K (24%; +37 K) with graphite, against 86 K. Temperatures outside 50 to 650 °C count as those ends, and without graphite 9 of the 15 precursors didn't decompose below 650 °C. Most of the processes that grew the metal burn the ligands of Ru, Rh or Ir, and none confirms the model's growth from a chloride, or of a silicide or an aluminide.", "Against the tabulated enthalpies of 26 whole reactions of 12 precursors (halides, carbonyls and RuO₄), for each molecule of precursor, the mean absolute error was 1.57 eV (47% of the mean size) in rev-vdW-DF2, 1.59 (47%) in r²SCAN+rVV10, 1.94 (57%) in optB88-vdW and 1.76 (52%) in RPBE. Every one was too far uphill in every method, so the methods' spread doesn't show this error. VASP repeated three of them in all but RPBE, and was a further 0.05 to 0.36 eV uphill (2% to 13% of the error). In rev-vdW-DF2, 93 differences between them of over 0.3 eV (5.1 on average) were 15% off, and 95% had the right sign. So rev-vdW-DF2 missed our pass mark (0.5 eV and 15%). For 3 that burn two precursors' ligands, the mean absolute error was 5.53 eV (8.9% of the mean size) in rev-vdW-DF2, 4.46 (7.1%) in r²SCAN+rVV10, 5.67 (9.1%) in optB88-vdW and 4.88 (7.8%) in RPBE. So rev-vdW-DF2 missed our pass mark (the same).", "Against 15 barriers of small molecules on Ru, Rh, Ir and NiAl, derived from measurements (three are those of functionals that match molecular beams, one of them RPBE), the mean absolute error was 0.41 eV (46% of the mean size) in rev-vdW-DF2, 0.50 (55%) in r²SCAN+rVV10, 0.35 (39%) in optB88-vdW and 0.16 (18%) in RPBE. On average rev-vdW-DF2 put the 7 from the gas 0.56 eV (77%) too low, the 5 splittings on the surface 0.29 eV (31%) too low and the 3 recombinations 0.28 eV (22%) too high. In rev-vdW-DF2, 29 differences between them of over 0.2 eV (0.87 on average) were 58% off, and 86% had the right sign. So rev-vdW-DF2 missed our pass mark (0.2 eV and 25%, with differences under 50% off and 85% right in sign). RPBE met it. Trends between faces are barely tested. No measured case had a halogen, a precursor or a large ligand, or was on Mo or a silicide.", "Against 9 binding energies of H, O and small molecules on Ru, Rh and Ir, derived from measurements, the mean absolute error was 0.33 eV (29% of the mean size) in rev-vdW-DF2, 0.49 (43%) in r²SCAN+rVV10, 0.33 (29%) in optB88-vdW and 0.29 (25%) in RPBE. In rev-vdW-DF2, all of them were too strong. RPBE's error is mostly that of NH₃ and two alkanes, which it binds too weakly or not at all. In rev-vdW-DF2, 7 differences between them of over 0.2 eV (0.61 on average) were 25% off, and 100% had the right sign. So rev-vdW-DF2 missed our pass mark (0.2 eV and 25%, with differences under 50% off and 85% right in sign). Trends between faces are barely tested. No measured case had a halogen, a precursor or a large ligand, or was on Mo or a compound."], "this_network": {"fragments": 81, "steps": {"with a saddle": 135, "with no saddle on their lowest proposed path": 1, "with an estimated top": 1}, "layers": 18}, "how_steps_are_given": "Each functional's list is the reaction energy and the barrier (electronic, in eV), and log10 of the rate constant per second at 200, 300 and 400 °C. All are for the bare face, and count from reactants that lie apart, so crowding changes them. A rate is the constant times each reactant's coverage, and a landing's is for one site at its dose's pressure. The bonds and the prefactor are rev-vdW-DF2's, and the prefactor goes with the electronic barrier at 300 °C. The lists of fastest steps rank only scissions, chosen transfers and desorption, and not additions or most other reverse steps, which may be faster.", "cycle": {"simulation": "rev-vdW-DF2's at 300 °C", "outcome": "self-limited growth", "its last cycle's balance for each Ru atom, to two figures, without traces but with side reactions, which an endless supply of gas can make huge": "Ru(Me-amd)2(CO)2(g) + 32000 HCOOH(g) → Ru(s) + 1.4 CH3NC(CH3)NCH2(g) + 30000 CO2(g) + 1.2 HCN(g) + 1500 CO(g) + 30000 H2(g) + 1500 H2O(g)", "doubt": "For its gases to leave at 300 °C, the model's crowding has to weaken their binding: CH3NC(CH3)NCH2's by at least 1.4 eV. On a real face they may stay, or react in another way.", "route": "One closed route along that cycle's net flows, for one unit of Ru. Others run beside it, so its net reaction needn't be the balance. On balance this route takes up no HCOOH.", "net": {"reaction": "Ru(Me-amd)2(CO)2(g) → Ru(s) + 2 CH3NC(CH3)NCH2(g) + 2 CO(g) + H2(g)", "electronic energy, and free energy at 200, 300 and 400 °C with each gas at 1 bar, in eV": {"rev-vdW-DF2": [4.64, 1.37, 0.79, 0.21], "r²SCAN+rVV10": [5.06, 1.79, 1.21, 0.63], "optB88-vdW": [4.64, 1.37, 0.79, 0.21], "RPBE": [3.76, 0.49, -0.09, -0.67]}, "agreement": "The functionals disagree on the sign at 300 °C, where they differ by up to 1.30 eV, or 181% of its mean size.", "by_other_methods": {"about": "Enthalpy at 298 K, partly from measurement. The gases and the solid's free atoms are in each method, in Gaussians, with rev-vdW-DF2's vibrations. The atoms condense by their elements' measured enthalpies of sublimation (CRC Handbook, 2000), and a compound forms from its elements in rev-vdW-DF2. It has no spin–orbit coupling, whose lowering of a heavy atom would put deposition further downhill. No rate or simulation uses it. Against the tabulated enthalpies of 12 reductions of gaseous halides and oxides by H₂, the mean absolute error was 0.46 eV (20% of the mean size) in ωB97M-V, 0.55 (23%) in ωB97M(2) and 0.35 (15%) in CCSD(T). So ωB97M-V missed our pass mark (0.5 eV and 15%). On the 26 reactions by which the slabs' methods were checked, the mean absolute error was 0.72 eV (21% of the mean size) in ωB97M-V, 0.85 (25%) in ωB97M(2) and 0.32 (9.4%) in CCSD(T). On the 3 that burn ligands, the mean absolute error was 1.68 eV (2.7% of the mean size) in ωB97M-V, 1.68 (2.7%) in ωB97M(2) and 0.32 (2.1%) in CCSD(T) (on the 1 that gave a value). No scored case had Rh or Ir.", "enthalpy_at_25_°C_eV": {"CCSD(T)": 3.5, "ωB97M-V": 3.1, "ωB97M(2)": 3.92}}}, "doses": [{"dose": "Ru(Me-amd)2(CO)2", "sum": "Ru(Me-amd)2(CO)2(g) → Ru(s) + 2 CH3NC(CH3)NCH2(g) + 2 CO(g) + H2(g)", "steps": [{"step": "Ru(Me-amd)2(CO)2(g) → Ru(Me-amd)2(CO)2*", "rev-vdW-DF2": [-5.67, 0.0, 3.6, 3.6, 3.6], "r²SCAN+rVV10": [-6.44, 0.0, 3.6, 3.6, 3.6], "optB88-vdW": [-5.54, 0.0, 3.6, 3.6, 3.6], "RPBE": [-1.88, 0.0, 3.6, 3.6, 3.6]}, {"step": "Ru(Me-amd)2(CO)2* → Ru(Me-amd)(CO)2* + Me-amd*", "rev-vdW-DF2": [-1.55, 0.14, 11.5, 11.8, 12.0], "r²SCAN+rVV10": [-1.64, 0.12, 11.8, 12.0, 12.2], "optB88-vdW": [-1.56, 0.08, 12.2, 12.4, 12.5], "RPBE": [-2.07, 0.04, 12.5, 12.6, 12.7], "bonds_at_the_saddle": "Ru–N 2.56 Å", "log10_prefactor": 13.0}, {"step": "Ru(Me-amd)(CO)2* → Ru(Me-amd)(CO)* + CO*", "rev-vdW-DF2": [-0.17, 0.08, 12.0, 12.2, 12.3], "r²SCAN+rVV10": [-0.22, 0.09, 11.8, 12.0, 12.2], "optB88-vdW": [-0.1, 0.04, 12.4, 12.5, 12.6], "RPBE": [-0.2, 0.0, 13.0, 13.1, 13.1], "bonds_at_the_saddle": "Ru–C 2.26 Å", "log10_prefactor": 12.9}, {"step": "Ru(Me-amd)(CO)* → Ru(Me-amd)* + CO*", "rev-vdW-DF2": [-0.17, 0.15, 11.4, 11.6, 11.8], "r²SCAN+rVV10": [-0.23, 0.21, 10.7, 11.1, 11.4], "optB88-vdW": [-0.09, 0.1, 11.9, 12.1, 12.2], "RPBE": [0.1, 0.1, 11.6, 11.8, 12.0], "bonds_at_the_saddle": "Ru–C 2.36 Å", "log10_prefactor": 12.9}, {"step": "Ru(Me-amd)* → Ru* + Me-amd*", "note": "Its lowest proposed path had no saddle. Any further barrier is the height of a pose on that path over the lowest one.", "rev-vdW-DF2": [-0.16, 0.25, 11.0, 11.6, 12.0], "r²SCAN+rVV10": [-0.18, 0.3, 10.6, 11.2, 11.6], "optB88-vdW": [-0.17, 0.22, 11.4, 11.8, 12.2], "RPBE": [-0.17, 0.13, 12.4, 12.7, 12.9], "log10_prefactor": 13.8}, {"step": "Me-amd* → CH3NC(CH3)NCH2* + H*", "times": "2", "rev-vdW-DF2": [-0.16, 0.67, 7.3, 8.3, 9.0], "r²SCAN+rVV10": [-0.19, 0.7, 7.0, 8.1, 8.8], "optB88-vdW": [-0.1, 0.77, 6.3, 7.5, 8.3], "RPBE": [-0.09, 0.85, 5.5, 6.8, 7.7], "bonds_at_the_saddle": "C–H 1.54 Å", "log10_prefactor": 14.2}, {"step": "CH3NC(CH3)NCH2* → CH3NC(CH3)NCH2(g)", "times": "2", "rev-vdW-DF2": [3.74, 3.74, -20.5, -13.6, -8.9], "r²SCAN+rVV10": [4.12, 4.12, -24.5, -17.0, -11.7], "optB88-vdW": [3.71, 3.71, -20.1, -13.4, -8.6], "RPBE": [2.32, 2.32, -5.3, -1.1, 1.8], "log10_prefactor": 19.2}, {"step": "CO* → CO(g)", "times": "2", "rev-vdW-DF2": [2.17, 2.17, -6.0, -2.1, 0.7], "r²SCAN+rVV10": [2.4, 2.4, -8.5, -4.1, -1.1], "optB88-vdW": [2.03, 2.03, -4.6, -0.9, 1.7], "RPBE": [1.42, 1.42, 2.0, 4.5, 6.3], "log10_prefactor": 17.0}, {"step": "2 H* → H2*, with no saddle by assumption", "note": "Many starts of H2* fell apart as they relaxed on the learned potential PET-MAD, so the simulation lets it split and rejoin with no saddle, beside any path that has one. DFT didn't test that.", "reaction_energy_eV": {"rev-vdW-DF2": 0.68, "r²SCAN+rVV10": 0.75, "optB88-vdW": 0.67, "RPBE": 0.64}}, {"step": "H2* → H2(g)", "rev-vdW-DF2": [0.61, 0.61, 7.9, 9.0, 9.7], "r²SCAN+rVV10": [0.76, 0.76, 6.3, 7.6, 8.5], "optB88-vdW": [0.55, 0.55, 8.5, 9.5, 10.1], "RPBE": [0.41, 0.41, 10.0, 10.7, 11.1], "log10_prefactor": 14.3}, {"step": "Ru* → Ru(s)", "reaction_energy_eV": {"rev-vdW-DF2": -0.42, "r²SCAN+rVV10": -0.42, "optB88-vdW": -0.39, "RPBE": -0.36}}]}]}, "competing_reactions": {"fastest_steps_of_each_reactant_and_ligand": {"Ru(Me-amd)2(CO)2*": [{"step": "Ru(Me-amd)2(CO)2* → Ru(Me-amd)(CO)2* + Me-amd*", "values": "as above"}, {"step": "Ru(Me-amd)2(CO)2* → Ru(Me-amd)2(CO)* + CO*", "note": "Its top is the highest of several saddles.", "rev-vdW-DF2": [-1.06, 0.45, 8.1, 8.9, 9.5], "r²SCAN+rVV10": [-1.11, 0.54, 7.1, 8.1, 8.8], "optB88-vdW": [-1.07, 0.48, 7.8, 8.7, 9.3], "RPBE": [-1.18, 0.49, 7.6, 8.5, 9.2], "bonds_at_the_saddle": "Ru–C 3.23 Å", "log10_prefactor": 12.9}, {"step": "Ru(Me-amd)2(CO)2* → Ru(CH3NC(CH3)NCH2)(Me-amd)(CO)2* + H*", "note": "Its top is the highest of several saddles.", "rev-vdW-DF2": [-0.29, 0.73, 7.2, 8.3, 9.1], "r²SCAN+rVV10": [-0.34, 0.82, 6.3, 7.6, 8.5], "optB88-vdW": [-0.24, 0.87, 5.8, 7.1, 8.1], "RPBE": [-0.15, 0.93, 5.2, 6.6, 7.7], "bonds_at_the_saddle": "C–H 1.58 Å", "log10_prefactor": 14.8}, {"step": "Ru(Me-amd)2(CO)2* → Ru(Me-amd)2(CO)2(g)", "rev-vdW-DF2": [5.67, 5.67, -35.4, -24.9, -17.5], "r²SCAN+rVV10": [6.44, 6.44, -43.6, -31.6, -23.3], "optB88-vdW": [5.54, 5.54, -34.1, -23.8, -16.6], "RPBE": [1.88, 1.88, 4.9, 8.4, 10.8], "log10_prefactor": 25.0}], "HCOOH*": [{"step": "HCOOH* → COOH* + H*", "rev-vdW-DF2": [-0.53, 0.19, 11.6, 11.9, 12.1], "r²SCAN+rVV10": [-0.54, 0.24, 11.1, 11.5, 11.7], "optB88-vdW": [-0.53, 0.19, 11.6, 11.9, 12.1], "RPBE": [-0.65, 0.16, 12.0, 12.2, 12.4], "bonds_at_the_saddle": "C–H 1.14 Å", "log10_prefactor": 13.6}, {"step": "HCOOH* → HCOO* + H*", "rev-vdW-DF2": [-1.26, 0.47, 10.9, 11.5, 11.9], "r²SCAN+rVV10": [-1.32, 0.6, 9.5, 10.3, 10.9], "optB88-vdW": [-1.31, 0.44, 11.3, 11.8, 12.2], "RPBE": [-1.34, 0.38, 11.8, 12.3, 12.6], "bonds_at_the_saddle": "O–H 1.39 Å", "log10_prefactor": 15.6}, {"step": "HCOOH* → HCO* + OH*", "rev-vdW-DF2": [-1.05, 0.44, 9.0, 9.8, 10.3], "r²SCAN+rVV10": [-1.16, 0.48, 8.6, 9.4, 10.0], "optB88-vdW": [-0.97, 0.39, 9.5, 10.2, 10.7], "RPBE": [-0.74, 0.43, 9.1, 9.9, 10.4], "bonds_at_the_saddle": "C–O 1.95 Å", "log10_prefactor": 13.6}, {"step": "HCOOH* → HCOOH(g)", "rev-vdW-DF2": [1.31, 1.31, 3.7, 6.0, 7.6], "r²SCAN+rVV10": [1.6, 1.6, 0.6, 3.4, 5.4], "optB88-vdW": [1.29, 1.29, 3.9, 6.2, 7.7], "RPBE": [0.52, 0.52, 12.0, 12.9, 13.1], "log10_prefactor": 17.5}], "Me-amd*": [{"step": "Me-amd* → CH3NC(CH3)NCH2* + H*", "values": "as above"}, {"step": "Me-amd* + HCOOH* → HMe-amd* + HCOO*", "rev-vdW-DF2": [-0.86, 0.68, 6.6, 7.7, 8.5], "r²SCAN+rVV10": [-0.82, 0.83, 5.0, 6.4, 7.4], "optB88-vdW": [-0.86, 0.59, 7.5, 8.5, 9.2], "RPBE": [-0.72, 0.5, 8.4, 9.3, 9.8], "bonds_at_the_saddle": "O–H 1.15 Å, N–H 1.41 Å", "log10_prefactor": 13.7}], "CO*": [{"step": "CO* → C* + O*", "rev-vdW-DF2": [-0.33, 0.89, 3.5, 5.1, 6.2], "r²SCAN+rVV10": [-0.4, 0.94, 3.0, 4.7, 5.9], "optB88-vdW": [-0.28, 0.9, 3.3, 5.0, 6.1], "RPBE": [-0.35, 0.93, 3.1, 4.8, 6.0], "bonds_at_the_saddle": "C–O 1.93 Å", "log10_prefactor": 13.0}, {"step": "CO* → CO(g)", "values": "as above"}]}, "the_precursor_alone": {"about": "One dose and purge of the precursor on the clean face at 400 °C, in rev-vdW-DF2's simulation.", "gases_given_off_less_taken_up_per_nm2": {"H2(g)": 35, "CO(g)": 20, "HCN(g)": 17, "CH3NC(CH3)NCH2(g)": 11, "Ru(Me-amd)2(CO)2(g)": -9.9, "N2(g)": 0.1, "CO2(g)": 0.014}, "left_on_each_nm2": {"C2*": 8.6}, "doubt": "For its gases to leave at 400 °C, the model's crowding has to weaken their binding: CH3NC(CH3)NCH2's by at least 1.1 eV. On a real face they may stay, or react in another way.", "one_of_its_routes": "Ru(Me-amd)2(CO)2(g) → Ru(s) + 2 CH3NC(CH3)NCH2(g) + 2 CO(g) + H2(g)", "steps": [{"step": "Ru(Me-amd)2(CO)2(g) → Ru(Me-amd)2(CO)2*", "values": "as above"}, {"step": "Ru(Me-amd)2(CO)2* → Ru(Me-amd)(CO)2* + Me-amd*", "values": "as above"}, {"step": "Ru(Me-amd)(CO)2* → Ru(Me-amd)(CO)* + CO*", "values": "as above"}, {"step": "Ru(Me-amd)(CO)* → Ru(Me-amd)* + CO*", "values": "as above"}, {"step": "Ru(Me-amd)* → Ru* + Me-amd*", "values": "as above"}, {"step": "Me-amd* → CH3NC(CH3)NCH2* + H*", "times": "2", "values": "as above"}, {"step": "CH3NC(CH3)NCH2* → CH3NC(CH3)NCH2(g)", "times": "2", "values": "as above"}, {"step": "CO* → CO(g)", "times": "2", "values": "as above"}, {"step": "2 H* → H2*, with no saddle by assumption", "values": "as above"}, {"step": "H2* → H2(g)", "values": "as above"}, {"step": "Ru* → Ru(s)", "values": "as above"}]}, "by_thermodynamics": {"about": "Each reactant's most favourable overall reaction by itself or with the film, whatever its rate, among the calculated solids and this network's gases, by rev-vdW-DF2's free energy at 300 °C.", "Ru(Me-amd)2(CO)2": {"reaction": "Ru(Me-amd)2(CO)2(g) → Ru(s) + 9/2 C(s) + CO2(g) + 2 N2(g) + 9/2 CH4(g)", "electronic energy, and free energy at 200, 300 and 400 °C with each gas at 1 bar, in eV": {"rev-vdW-DF2": [-3.36, -7.7, -8.5, -9.28], "r²SCAN+rVV10": [-3.4, -7.74, -8.54, -9.33], "optB88-vdW": [-3.38, -7.72, -8.52, -9.3], "RPBE": [-4.24, -8.58, -9.38, -10.17]}, "agreement": "The functionals agree on the sign at 300 °C, where they differ by up to 0.88 eV, or 10% of its mean size."}, "HCOOH": {"reaction": "HCOOH(g) → 3/4 CO2(g) + 1/4 CH4(g) + 1/2 H2O(g)", "electronic energy, and free energy at 200, 300 and 400 °C with each gas at 1 bar, in eV": {"rev-vdW-DF2": [-0.48, -0.78, -0.84, -0.9], "r²SCAN+rVV10": [-0.51, -0.81, -0.87, -0.93], "optB88-vdW": [-0.5, -0.8, -0.86, -0.92], "RPBE": [-0.62, -0.92, -0.98, -1.04]}, "agreement": "The functionals agree on the sign at 300 °C, where they differ by up to 0.14 eV, or 16% of its mean size."}}, "decomposition_in_the_gas": {"method": "Single points in Gaussian bases in our DFT code, on PBE0-D3(BJ) structures, for the single steps that a search with the learned potential OrbMol-v2 found likeliest. Saddles have transition-state theory's rates, and bonds that break without one a ceiling, from rejoining at every collision. The rates are for 10 Pa of the vapour in 100 Pa of N2, and are forward ones alone, so less is lost where the products rejoin. Surfaces, chains and routes of several steps aren't counted, and can be far faster. Against 5 measured rates of silanes' and aluminium alkyls' eliminations at high pressure, the rates were off by a mean factor of 18.1 in ωB97M-V, 19.8 in PBE0-D3(BJ) and 86.0 in r²SCAN-D4. As free-energy barriers, in ωB97M-V, 8 differences between them of over 0.2 eV (0.68 on average) were 29% off, and 100% had the right sign. So ωB97M-V missed our pass mark (tenfold, with differences under 50% off and 85% right in sign). No transition metal's rate was checked, nor the slowing at low pressure. These rates aren't in the simulation.", "Ru(Me-amd)2(CO)2": {"fastest_at_400_°C": "Ru(Me-amd)2(CO)2 → Ru(Me-amd)2(CO) + CO", "log10 of a ceiling on the calculated channels' forward rate per second at 200, 300 and 400 °C": {"ωB97M-V": [0.5, 3.6, 5.7], "PBE0-D3(BJ)": [-1.7, 1.6, 4.0], "r²SCAN-D4": [-1.7, 2.1, 3.8], "ωB97M(2)": [-1.5, 2.0, 4.4], "CCSD(T)": [-0.5, 2.7, 5.0]}}, "HCOOH": {"fastest_at_400_°C": "HCOOH → H2O + CO", "log10 of the calculated channels' forward rate per second at 200, 300 and 400 °C": {"ωB97M-V": [-18.4, -13.1, -9.4], "PBE0-D3(BJ)": [-18.0, -12.8, -9.1], "r²SCAN-D4": [-16.7, -11.7, -8.2], "ωB97M(2)": [-18.3, -13.0, -9.3], "CCSD(T)": [-18.4, -13.1, -9.3]}}}}, "simulated_growth": {"about": "Simulated every 25 °C. Growth is the metal's atoms a nm² in the last cycle, and counts from 0.15. It's unlimited, as in chemical vapour deposition, if it's over 30 or if a dose of the precursor by itself still deposits over a quarter as much after 200 to 1,900 s of it, on the shared steps, which lack any traps or routes that this cycle's add. That deposit may then still be changing, by tenfold or more. What one reactant deposits otherwise is named at about that share, and etching is a net loss of the metal. Such rates assume an endless supply of gas. Self-limited growth needn't be saturated, since the cycle may clear the residues that stop a reactant by itself. A window is where growth is self-limited, the metal's share of the deposit is within 9 at.% of the film's, the precursor doesn't go on depositing with its residues, and no foreign solid is named. One is named only if it's favoured at the end of every dose (in unlimited growth, of the precursor's), among the elements and the incomplete set of compounds, nearly all binary, that were calculated. The face also has to hold over one atom a nm² of each of its foreign elements, even if only in whole ligands, so a solid may be favoured within a window too. Of several, the one that gains most for each of its atoms is named, though another may be more stable. Where the cycles swing, and no solid passes that test in all of them, one that passes it in over half of them is named. Wherever growth passed those tests as self-limited, up to five cycles were also run with the precursor's dose 100 times as long, and likewise with that of any co-reactant with Al or Zn. The precursor's part of a deposit is its metal, and that co-reactant's is all the rest. Unless that part was then under 4.5 atoms a nm², or under 7.5 times the usual growth, whole runs followed with the dose 10 and 100 times as long, and one that swings gives its mean. A rise from one length to the next is steep if each usual dose's length adds over 0.15 atoms a nm², and over a quarter of the usual growth. Growth doesn't count as self-limited where that part passes 45 atoms a nm² (80 for the precursor on a metal, with a co-reactant of Si or B, or with one of Al or Zn where the precursor alone deposits under 0.15) with or after a steep rise, even if it then levels off. Where the hundredfold dose gave under 45, but over 13.5 and over 22.5 times the usual growth, a dose 1,000 times as long was run too, which counts only if its own rise is steep. All those runs start from the clean face, which a longer dose can poison sooner, so a rise can be missed. The amounts are given up to 400 °C, and not for the further runs. All four functionals put every checked deposition from a halide, a carbonyl or RuO4 too far uphill, by about half of its enthalpy's mean size, so a lack of growth, or etching, may be false even where they agree.", "doubt": "In the model all sites are alike, and each fragment and top has the best place that was found, so on this face every site can act as the step's edge, and the terraces have no paths of their own. As the precursor lands, a ligand already lets go of much of its hold on the metal, so its binding includes that, and its first barriers aren't those of the whole molecule. Whether a search finds such a form is partly chance, and can make similar precursors' binding differ by over 2 eV. The precursor's carbon has no sink in the model's main runs, so any that stays shuts the face, and limits the growth by assumption. A lack of deposition by the precursor alone, or a window's upper end, is therefore no sign that it's stable. In the other limit, if its carbon can also become graphite with no barrier, which may be too easy, the precursor alone first goes on depositing at 125 °C in rev-vdW-DF2. Only bare C atoms and chains become graphite, so any other fragments can jam the face, and delay that by over 100 K. Growth counts as self-limited at 175 to 650 °C in rev-vdW-DF2; 125 to 650 °C in optB88-vdW; 450 to 650 °C in RPBE, though it's unlimited at a lower temperature. Only thresholds tell the two apart, so it may still rise in step with the dose. At 125 °C in optB88-vdW the cycles don't settle, but swing, and their mean is given. Such swings need the model's uniform layer, and may not be real.", "rev-vdW-DF2": {"outcomes": {"50 °C": "no growth of Ru, with solid C favoured", "75 °C": "no growth of Ru", "100 °C": "self-limited growth", "125 °C": "unlimited growth, with solid C favoured", "150 °C": "no growth of Ru, with solid C favoured", "175 °C": "self-limited growth, with solid C favoured", "200 to 650 °C": "self-limited growth"}, "°C": [100, 150, 200, 250, 300, 350, 400], "Ru in a cycle": [0.16, 0.046, 1.8, 11, 14, 12, 9.9], "Ru from the precursor alone, with no sink for its carbon": [0.029, 0.012, 0.0051, 0.007, 0.012, 0.015, 0.028], "Ru from the precursor alone, if its residues can form solids, and its carbon graphite, with no barrier": [0.067, 5.2, 15, 44, 110, 280, 640], "still_changing_in_the_last_cycle": "100 to 150 °C", "earlier_cycles_that_did_grow_where_the_last_doesn't,_if_ten_or_more": {"75 °C": 19, "150 °C": 58}, "C left in broken ligands by its first dose": [10, 11, 12, 16, 17, 17, 17], "at_75_°C_where_the_cycles_give_no_growth": {"left_on_each_nm2": {"O*": 7.8, "H*": 5.8, "CHCNC*": 2.4, "CN*": 2.1}, "most_limiting_step": "CH3NC(CH3)NCH2* → CH3NC(CH3)NCH2(g), in the dose and purge of Ru(Me-amd)2(CO)2. Its barrier on the bare face is 3.74 eV. Made ten times faster both ways, it raises the growth a few cycles later from 0.067 to 0.34, the most of 19 tried that pile up no residue. Over the last 20 of 200 more cycles the mean growth is 0.25 with that haste, and 0.044 without."}}, "r²SCAN+rVV10": {"outcomes": {"50 to 125 °C": "no growth of Ru, with solid C favoured", "150 °C": "no growth of Ru", "175 to 225 °C": "no growth of Ru, with solid C favoured", "250 to 650 °C": "self-limited growth"}, "°C": [100, 150, 200, 250, 300, 350, 400], "Ru in a cycle": [0.036, 0.065, 0.0072, 0.69, 5.8, 7.8, 6.6], "Ru from the precursor alone, with no sink for its carbon": [0, 0.027, 0.0097, 0, 0, 0, 0], "Ru from the precursor alone, if its residues can form solids, and its carbon graphite, with no barrier": [0, 0.17, 13, 38, 130, 350, 860], "still_changing_in_the_last_cycle": "75 and 125 to 175 °C", "earlier_cycles_that_did_grow_where_the_last_doesn't,_if_ten_or_more": {"150 °C": 31, "175 °C": 32, "200 °C": 15}, "C left in broken ligands by its first dose": [10, 11, 12, 17, 18, 18, 18], "at_225_°C_where_the_cycles_give_no_growth": {"left_on_each_nm2": {"C2*": 8.9, "O*": 7.9, "H*": 1.5}, "most_limiting_step": "C2* + O* → CCO*, in the dose and purge of HCOOH. Its barrier on the bare face is 2.27 eV. Made ten times faster both ways, it raises the growth a few cycles later from 0.058 to 0.99, the most of 32 tried that pile up no residue. Over the last 20 of 200 more cycles the mean growth is 1 with that haste, and 0.058 without."}}, "optB88-vdW": {"outcomes": {"50 °C": "unlimited growth", "75 °C": "no growth of Ru", "100 °C": "no growth of Ru, with solid C favoured", "125 to 150 °C": "self-limited growth, with solid C favoured", "175 to 650 °C": "self-limited growth"}, "°C": [100, 150, 200, 250, 300, 350, 400], "Ru in a cycle": [0, 2.1, 23, 26, 25, 23, 19], "Ru from the precursor alone, with no sink for its carbon": [0, 0, 0.017, 0.017, 0.023, 0.023, 0.029], "Ru from the precursor alone, if its residues can form solids, and its carbon graphite, with no barrier": [0, 0, 110, 700, 3100, 8400, 18000], "atoms a nm² in a cycle with longer doses of Ru(Me-amd)2(CO)2": {"125 °C": {"times as long": [1, 10, 100], "Ru": [1.9, 2.6, 1.8]}}, "still_changing_in_the_last_cycle": "50 to 75 °C", "earlier_cycles_that_did_grow_where_the_last_doesn't,_if_ten_or_more": {"75 °C": 88}, "where_the_layer_swings_from_cycle_to_cycle_so_that_the_last_ones'_mean_is_given": "125 °C", "C left in broken ligands by its first dose": [10, 14, 17, 18, 18, 17, 17]}, "RPBE": {"outcomes": {"50 to 75 °C": "no growth of Ru", "100 °C": "self-limited growth", "125 to 175 °C": "unlimited growth", "200 to 225 °C": "growth; the deposit rises steeply with a longer dose of Ru(Me-amd)2(CO)2, to several layers", "250 to 425 °C": "unlimited growth", "450 to 650 °C": "self-limited growth"}, "°C": [100, 150, 200, 250, 300, 350, 400], "Ru in a cycle": [0.26, 1.1, 8.5, 63, 57, 62, 46], "Ru from the precursor alone, with no sink for its carbon": [0.059, 0.75, 1.9, 1.9, 0.2, 0.12, 0.086], "Ru from the precursor alone, if its residues can form solids, and its carbon graphite, with no barrier": [0.06, 1.4, 5.0, 21, 9.0, 0.61, 0.086], "atoms a nm² in a cycle with longer doses of Ru(Me-amd)2(CO)2": {"100 °C": {"times as long": [1, 10, 100], "Ru": [0.26, 0.74, 5.6]}, "200 °C": {"times as long": [1, 10, 100], "Ru": [8.5, 55, 400]}, "225 °C": {"times as long": [1, 10, 100], "Ru": [30, 120, 760]}}, "still_changing_in_the_last_cycle": "125 to 150 °C", "C left in broken ligands by its first dose": [12, 11, 3.8, 3.9, 4.1, 4.6, 6.7], "at_75_°C_where_the_cycles_give_no_growth": {"left_on_each_nm2": {"O*": 9.1, "Ru(CH3NC(CH3)NCH2)*": 2.9, "H*": 1.0, "OH*": 0.3}, "most_limiting_step": "Ru(CH3NC(CH3)NCH2)* → Ru* + CH3NC(CH3)NCH2*, in the dose and purge of HCOOH. Its barrier on the bare face is 1.08 eV. Made ten times faster both ways, it raises the growth a few cycles later from 0.034 to 0.12, the most of 17 tried that pile up no residue. Over the last 20 of 200 more cycles the mean growth is 0.12 with that haste, and 0.034 without. It makes a bare adatom, which real growth may not need."}}, "rev-vdW-DF2, if every adsorbate crowds every other": {"50 °C": "no growth of Ru, with solid C favoured", "75 °C": "unlimited growth, with solid C favoured", "100 °C": "unlimited growth", "125 °C": "self-limited growth", "150 to 225 °C": "self-limited growth, with solid C favoured", "250 °C": "self-limited growth", "275 to 325 °C": "unlimited growth, with solid C favoured", "350 to 650 °C": "no growth of Ru"}}, "one_simulated_cycle": {"about": "Cycle 5 of rev-vdW-DF2's simulation at 300 °C, on each nm². Only the largest amounts are given.", "doses": [{"dose": "Ru(Me-amd)2(CO)2", "gases_given_off_less_taken_up": {"H2(g)": 40, "CO(g)": 29, "CH3NC(CH3)NCH2(g)": 19, "HCN(g)": 17, "Ru(Me-amd)2(CO)2(g)": -14, "N2(g)": 0.0053}, "left_after_its_purge": {"C2*": 8.7, "O*": 2.2, "CN*": 0.053}}, {"dose": "HCOOH", "gases_given_off_less_taken_up": {"HCOOH(g)": -440000, "H2(g)": 420000, "CO2(g)": 420000, "CO(g)": 21000, "H2O(g)": 21000, "HCN(g)": 0.053}, "left_after_its_purge": {"O*": 3.0, "C*": 0.98, "C2*": 0.055}}]}, "simulated_window_up_to_400_°C": {"rev-vdW-DF2": "100 and 200 to 400 °C", "r²SCAN+rVV10": "250 to 400 °C", "optB88-vdW": "175 to 400 °C", "RPBE": "100 °C", "agreement": "All have one, but no temperature is in all of them.", "rev-vdW-DF2, if every adsorbate crowds every other": "125 and 250 °C", "what the precursor's own deposition leaves of each window if its carbon can also become graphite with no barrier": {"rev-vdW-DF2": "100 °C", "r²SCAN+rVV10": "none", "optB88-vdW": "none", "RPBE": "100 °C"}, "caveat": "Within rev-vdW-DF2's window, a long dose of the precursor by itself favours solid C. It might go on decomposing on that solid, which the model can't show, so a real window may end far lower.", "solids_within_a_cycle": "At 300 °C rev-vdW-DF2 favours solid C after Ru(Me-amd)2(CO)2, by 0.37 eV an atom. The model keeps such atoms on top, for another dose to remove, so a real film may be less pure, or that solid.", "self-limited growth, without the window's other conditions": {"rev-vdW-DF2": "100 and 175 to 400 °C", "r²SCAN+rVV10": "250 to 400 °C", "optB88-vdW": "125 to 400 °C", "RPBE": "100 °C"}}}